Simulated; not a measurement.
{"material": "Co(0001) on MoO₃(100) (molybdite structure)", "family": "metal films on ceramics with which they would react", "design": {"metal": "Co(0001)", "substrate": "MoO3(100)"}, "interface": "Co(0001) on MoO₃(100) (molybdite structure)", "metal_structure": "hcp", "model": "A clean film on a clean face, at 0 K. It is strained to a common cell with at least six of its atoms to a layer, and never to a smaller one or a multiple of that, even where the two lattices match, so it usually meets the face at many different sites. The work of adhesion is the work to part them, or twice the metal's surface energy if that is less. The contact angle follows from it by the Young–Dupré equation.", "method": "r²SCAN+rVV10 with PAW at 450 eV, in the DFT code. The learned potential PET-MAD searched for the face's reconstruction and the film's placing, and DFT relaxed the lowest that it found, with the ceramic's lower half held and the film's outer layers rigid. There is no dipole correction. Each material's crystal and surface energy, and an insulator's band edges, were calculated once beforehand, and aren't among this design's timed runs.", "check_against_measurements": {"summary": "This method failed its check. On 45 pairs that would react, changes in the work of adhesion were 1.3 J/m² from those of liquid drops, mostly read at second hand, where 0.45 was allowed and predicting none gives 0.94. Under half of the large changes had the right sign. The drops' works were divided by 0.78, for temperature. A real drop lies on the products of its reaction, while this film lies on the unreacted crystal. The angle was not scored, and the height and any barrier are unchecked.", "properties": {}}, "known_limit": "The work to part is the strained film's, while the metal's surface energy is the unstrained one. The contact angle, the cap on the work of adhesion and any interface energy therefore mix the two, and may be biased where the strain changes the film's area by over 5%, as it does in this cell. The size of that bias wasn't calculated.", "warnings": ["A barrier below about 1 eV may be no barrier at all, since r²SCAN's Fermi level stops near its own conduction edge, which lies up to 0.8 eV below HSE06's.", "The pair was screened for reactions by a potential with no spin, which can miss this metal's.", "There is no Hubbard U, and no spin unless the metal is a magnet, so electrons that pass to the oxide's cations are poorly described."], "work_of_adhesion_J_per_m2": 1.03, "work_to_part_J_per_m2": 1.03, "work_to_part_before_sides_relax_J_per_m2": 2.22, "work_to_part_by_PET_MAD_J_per_m2": 1.1, "given_back_as_sides_relax_J_per_m2": {"film": 0.09, "ceramic": 1.1}, "contact_angle_degrees": 127, "metal_surface_energy_J_per_m2": 2.55, "ceramic_surface_energy_mean_of_both_faces_J_per_m2": 0.21, "first_layer_above_highest_ceramic_atom_angstrom": 1.55, "first_layer_to_nearest_ceramic_atom": {"Co–O": {"least_angstrom": 1.82, "mean_angstrom": 2.25, "film_atoms": 15, "film_atoms_near_the_least": 10, "near_means_within_angstrom": 0.35}, "Co–Mo": {"least_angstrom": 3.53, "mean_angstrom": 3.82, "film_atoms": 15, "film_atoms_near_the_least": 10, "near_means_within_angstrom": 0.35}}, "in_the_top_angstrom_of_a_cell_of_the_bare_face": "1 O", "area_angstrom2": 71.8, "film_principal_strains": [-0.0281, -0.0639], "angle_as_laid_between_film_shortest_in_plane_bond_and_face_shortest_repeat_degrees": 19.5, "k_mesh": [3, 3, 1], "electron_barrier_with_HSE06_edges_eV": 0.37, "ceramic_HSE06_gap_on_its_mesh_eV": 3.27, "barrier_range_over_the_middle_atoms_eV": 0.67, "barrier_definition": "The bulk's HSE06 conduction edge, lined up on the electrostatic potential at the slab's middle atoms, less the slab's r²SCAN+rVV10 Fermi level. The range is the span of those atoms' line-ups. That span is between single sites of a thin, relaxed slab, and isn't the mean's error. In 173 test designs the innermost atoms alone moved the mean by at most about 0.25 eV.", "bulk_HSE06_and_r2SCAN_edges_seconds_on_16_CPUs": 131, "crystals": ["MoO₃ is indexed in Pnma, with a = 13.792 Å, b = 3.677 Å, c = 3.905 Å, as DFT relaxed it."], "structure_relaxed_by_PET_MAD": {"cell_angstrom": [[-7.353, 3.905, 0.0], [-3.677, -7.81, 0.0], [0.0, 0.0, 31.926]], "elements": ["O", "O", "O", "O", "O", "Mo", "Mo", "Mo", "Mo", "Mo", "O", "O", "O", "O", "O", "O", "O", "O", "O", "O", "O", "O", "O", "O", "O", "O", "O", "O", "O", "O", "Mo", "Mo", "Mo", "Mo", "Mo", "O", "O", "O", "O", "O", "O", "O", "O", "O", "O", "Mo", "Mo", "Mo", "Mo", "Mo", "O", "O", "O", "O", "O", "O", "O", "O", "O", "O", "O", "O", "O", "O", "O", "O", "O", "O", "O", "O", "Mo", "Mo", "Mo", "Mo", "Mo", "O", "O", "O", "O", "O", "Co", "Co", "Co", "Co", "Co", "Co", "Co", "Co", "Co", "Co", "Co", "Co", "Co", "Co", "Co", "Co", "Co", "Co", "Co", "Co", "Co", "Co", "Co", "Co", "Co", "Co", "Co", "Co", "Co", "Co", "Co", "Co", "Co", "Co", "Co", "Co", "Co", "Co", "Co", "Co", "Co", "Co", "Co", "Co", "Co", "Co", "Co", "Co", "Co", "Co", "Co", "Co", "Co", "Co", "Co", "Co", "Co", "Co", "Co", "Co"], "positions_angstrom": [[-4.598, -1.819, 5.5], [-4.598, 2.086, 5.5], [-0.921, -1.819, 5.5], [-4.598, -5.724, 5.5], [-8.274, -1.819, 5.5], [-4.598, -1.655, 7.159], [-4.598, 2.25, 7.159], [-0.921, -1.655, 7.159], [-4.598, -5.56, 7.159], [-8.274, -1.655, 7.159], [-4.598, -3.825, 7.38], [-4.598, 0.08, 7.38], [-8.274, 0.08, 7.38], [-0.921, 0.08, 7.38], [-8.274, -3.825, 7.38], [-6.436, -1.954, 7.696], [-6.436, 1.951, 7.696], [-2.76, -1.954, 7.696], [-6.436, -5.859, 7.696], [-2.76, -5.859, 7.696], [-4.597, -1.952, 9.528], [-4.597, 1.953, 9.528], [-0.921, -1.952, 9.528], [-4.597, -5.857, 9.528], [-8.274, -1.952, 9.528], [-6.436, -0.08, 9.838], [-10.112, -3.985, 9.838], [-2.759, -0.08, 9.838], [-6.436, -3.985, 9.838], [-2.759, -3.985, 9.838], [-6.435, -2.256, 10.062], [-6.435, 1.65, 10.062], [-2.759, -2.256, 10.062], [-6.435, -6.161, 10.062], [-10.112, -2.256, 10.062], [-6.434, -2.087, 11.723], [-6.434, 1.818, 11.723], [-2.758, -2.087, 11.723], [-6.434, -5.992, 11.723], [-10.111, -2.087, 11.723], [-4.682, -0.143, 12.556], [-8.228, -4.032, 12.563], [-0.913, -0.136, 12.517], [-4.617, -4.02, 12.565], [-8.264, -0.152, 12.576], [-4.629, -0.299, 14.207], [-8.264, -4.206, 14.213], [-0.93, -0.303, 14.169], [-4.609, -4.193, 14.214], [-8.289, -0.3, 14.227], [-4.624, -2.047, 14.459], [-4.612, 1.854, 14.444], [-8.279, 1.854, 14.424], [-4.602, -5.944, 14.422], [-8.279, -2.048, 14.47], [-6.435, -3.919, 14.889], [-6.466, -0.027, 14.913], [-2.77, -3.918, 14.862], [-2.782, -0.014, 14.75], [-10.109, -3.93, 14.794], [-4.6, -0.068, 16.598], [-8.299, -3.955, 16.606], [-0.928, -0.028, 16.477], [-4.613, -3.948, 16.694], [-8.285, -0.085, 16.719], [-6.451, -1.917, 17.063], [-6.455, 1.964, 17.005], [-2.735, -1.88, 16.866], [-6.458, -5.78, 16.964], [-2.785, -5.772, 16.945], [-6.453, -3.667, 17.067], [-6.438, 0.235, 17.061], [-2.77, -3.61, 17.04], [-2.758, 0.273, 16.96], [-10.137, -3.61, 16.965], [-6.464, -3.845, 18.971], [-6.384, -0.042, 18.969], [-2.818, -3.729, 18.88], [-2.71, 0.048, 18.69], [-10.188, -3.864, 18.699], [-1.169, -1.195, 20.558], [-3.392, -1.955, 20.533], [-3.831, -4.325, 20.392], [-4.342, -6.64, 20.544], [-5.096, -0.404, 20.42], [-5.589, -2.775, 20.435], [-6.053, -5.086, 20.387], [-2.87, 0.378, 20.419], [-6.813, 1.175, 20.4], [-7.293, -1.154, 20.362], [-7.768, -3.516, 20.42], [-4.603, 1.939, 20.543], [-9.036, 0.386, 20.423], [-9.49, -1.976, 20.553], [-9.988, -4.304, 20.404], [-1.545, 0.124, 22.466], [-3.754, -0.654, 22.394], [-4.245, -3.007, 22.419], [-4.729, -5.334, 22.383], [-5.462, 0.901, 22.458], [-5.948, -1.442, 22.41], [-6.447, -3.785, 22.469], [-6.922, -6.122, 22.408], [-7.167, 2.461, 22.4], [-7.67, 0.121, 22.392], [-8.137, -2.213, 22.388], [-8.649, -4.552, 22.414], [-2.027, -2.226, 22.461], [-2.52, -4.566, 22.455], [-10.363, -3.004, 22.468], [-1.155, -1.182, 24.422], [-3.361, -1.963, 24.422], [-3.852, -4.306, 24.422], [-4.342, -6.649, 24.422], [-5.077, -0.401, 24.422], [-5.567, -2.744, 24.422], [-6.058, -5.087, 24.422], [-2.871, 0.38, 24.422], [-6.793, 1.162, 24.422], [-7.283, -1.182, 24.422], [-7.773, -3.525, 24.422], [-4.587, 1.942, 24.422], [-8.999, 0.38, 24.422], [-9.489, -1.963, 24.422], [-9.979, -4.306, 24.422], [-1.564, 0.12, 26.426], [-3.77, -0.661, 26.426], [-4.26, -3.004, 26.426], [-4.75, -5.347, 26.426], [-5.486, 0.901, 26.426], [-5.976, -1.442, 26.426], [-6.466, -3.785, 26.426], [-6.956, -6.128, 26.426], [-7.201, 2.463, 26.426], [-7.692, 0.12, 26.426], [-8.182, -2.223, 26.426], [-8.672, -4.566, 26.426], [-2.054, -2.223, 26.426], [-2.544, -4.566, 26.426], [-10.388, -3.004, 26.426]]}, "structure_relaxed_by_DFT": {"cell_angstrom": [[-7.353, 3.905, 0.0], [-3.677, -7.81, 0.0], [0.0, 0.0, 31.926]], "elements": ["O", "O", "O", "O", "O", "Mo", "Mo", "Mo", "Mo", "Mo", "O", "O", "O", "O", "O", "O", "O", "O", "O", "O", "O", "O", "O", "O", "O", "O", "O", "O", "O", "O", "Mo", "Mo", "Mo", "Mo", "Mo", "O", "O", "O", "O", "O", "O", "O", "O", "O", "O", "Mo", "Mo", "Mo", "Mo", "Mo", "O", "O", "O", "O", "O", "O", "O", "O", "O", "O", "O", "O", "O", "O", "O", "O", "O", "O", "O", "O", "Mo", "Mo", "Mo", "Mo", "Mo", "O", "O", "O", "O", "O", "Co", "Co", "Co", "Co", "Co", "Co", "Co", "Co", "Co", "Co", "Co", "Co", "Co", "Co", "Co", "Co", "Co", "Co", "Co", "Co", "Co", "Co", "Co", "Co", "Co", "Co", "Co", "Co", "Co", "Co", "Co", "Co", "Co", "Co", "Co", "Co", "Co", "Co", "Co", "Co", "Co", "Co", "Co", "Co", "Co", "Co", "Co", "Co", "Co", "Co", "Co", "Co", "Co", "Co", "Co", "Co", "Co", "Co", "Co", "Co"], "positions_angstrom": [[-4.598, -1.819, 5.5], [-4.598, 2.086, 5.5], [-0.921, -1.819, 5.5], [-4.598, -5.724, 5.5], [-8.274, -1.819, 5.5], [-4.598, -1.655, 7.159], [-4.598, 2.25, 7.159], [-0.921, -1.655, 7.159], [-4.598, -5.56, 7.159], [-8.274, -1.655, 7.159], [-4.598, -3.825, 7.38], [-4.598, 0.08, 7.38], [-8.274, 0.08, 7.38], [-0.921, 0.08, 7.38], [-8.274, -3.825, 7.38], [-6.436, -1.954, 7.696], [-6.436, 1.951, 7.696], [-2.76, -1.954, 7.696], [-6.436, -5.859, 7.696], [-2.76, -5.859, 7.696], [-4.597, -1.952, 9.528], [-4.597, 1.953, 9.528], [-0.921, -1.952, 9.528], [-4.597, -5.857, 9.528], [-8.274, -1.952, 9.528], [-6.436, -0.08, 9.838], [-10.112, -3.985, 9.838], [-2.759, -0.08, 9.838], [-6.436, -3.985, 9.838], [-2.759, -3.985, 9.838], [-6.435, -2.256, 10.062], [-6.435, 1.65, 10.062], [-2.759, -2.256, 10.062], [-6.435, -6.161, 10.062], [-10.112, -2.256, 10.062], [-6.434, -2.087, 11.723], [-6.434, 1.818, 11.723], [-2.758, -2.087, 11.723], [-6.434, -5.992, 11.723], [-10.111, -2.087, 11.723], [-4.653, -0.138, 12.451], [-8.228, -4.031, 12.47], [-0.916, -0.128, 12.413], [-4.62, -4.027, 12.463], [-8.269, -0.15, 12.476], [-4.618, -0.261, 14.111], [-8.267, -4.169, 14.129], [-0.929, -0.268, 14.074], [-4.604, -4.156, 14.12], [-8.293, -0.266, 14.137], [-4.624, -2.035, 14.342], [-4.6, 1.867, 14.337], [-8.278, 1.866, 14.304], [-4.607, -5.929, 14.32], [-8.28, -2.039, 14.356], [-6.432, -3.931, 14.81], [-6.455, -0.042, 14.801], [-2.776, -3.929, 14.747], [-2.774, -0.042, 14.667], [-10.113, -3.954, 14.694], [-4.575, -0.06, 16.486], [-8.325, -3.959, 16.505], [-0.932, -0.03, 16.375], [-4.575, -3.939, 16.616], [-8.31, -0.086, 16.534], [-6.456, -1.936, 16.961], [-6.466, 1.936, 16.925], [-2.721, -1.907, 16.866], [-6.447, -5.79, 16.866], [-2.79, -5.806, 16.845], [-6.45, -3.692, 16.953], [-6.439, 0.199, 16.934], [-2.761, -3.652, 16.971], [-2.758, 0.252, 16.88], [-10.142, -3.645, 16.884], [-6.481, -3.828, 18.888], [-6.398, -0.027, 18.862], [-2.775, -3.822, 18.775], [-2.719, 0.08, 18.62], [-10.192, -3.859, 18.623], [-1.145, -1.182, 20.603], [-3.389, -1.934, 20.563], [-3.827, -4.313, 20.356], [-4.325, -6.626, 20.582], [-5.077, -0.384, 20.355], [-5.55, -2.754, 20.364], [-6.031, -5.103, 20.331], [-2.857, 0.396, 20.407], [-6.792, 1.193, 20.346], [-7.278, -1.145, 20.27], [-7.771, -3.5, 20.378], [-4.574, 1.966, 20.6], [-9.019, 0.432, 20.399], [-9.443, -1.954, 20.566], [-9.966, -4.299, 20.381], [-1.523, 0.134, 22.514], [-3.722, -0.634, 22.473], [-4.224, -3.002, 22.446], [-4.701, -5.32, 22.458], [-5.443, 0.898, 22.462], [-5.922, -1.433, 22.375], [-6.421, -3.781, 22.4], [-6.891, -6.116, 22.492], [-7.125, 2.468, 22.478], [-7.641, 0.125, 22.369], [-8.102, -2.198, 22.463], [-8.62, -4.536, 22.484], [-1.996, -2.224, 22.513], [-2.498, -4.545, 22.452], [-10.33, -3.004, 22.496], [-1.157, -1.175, 24.569], [-3.363, -1.956, 24.569], [-3.853, -4.299, 24.569], [-4.344, -6.642, 24.569], [-5.079, -0.394, 24.569], [-5.569, -2.737, 24.569], [-6.059, -5.08, 24.569], [-2.873, 0.387, 24.569], [-6.794, 1.168, 24.569], [-7.285, -1.175, 24.569], [-7.775, -3.518, 24.569], [-4.589, 1.949, 24.569], [-9.0, 0.387, 24.569], [-9.491, -1.956, 24.569], [-9.981, -4.299, 24.569], [-1.566, 0.127, 26.572], [-3.772, -0.654, 26.572], [-4.262, -2.997, 26.572], [-4.752, -5.34, 26.572], [-5.487, 0.908, 26.572], [-5.978, -1.435, 26.572], [-6.468, -3.778, 26.572], [-6.958, -6.122, 26.572], [-7.203, 2.47, 26.572], [-7.693, 0.127, 26.572], [-8.183, -2.216, 26.572], [-8.674, -4.559, 26.572], [-2.056, -2.216, 26.572], [-2.546, -4.559, 26.572], [-10.389, -2.997, 26.572]]}, "notes_on_the_results": {"warnings": ["The ceramic's top, from which the height is taken, is at its highest O, and 0.26 Å above the bare face's. Of the atoms in its outer 1 Å, 3 of 5 O have risen by 0.14 to 0.26 Å. The rest have kept their heights within 0.1 Å.", "The ceramic itself would cleave for less than the work of adhesion, at 0.42 J/m².", "By PET-MAD's energies of known phases, these two would react, by 0.04 eV an atom. This is their contact before any new phase has grown."]}, "run_times": ["search of a film's placings with PET-MAD (140 atoms): 103 s on 16 vCPUs (Intel Xeon).", "r²SCAN+rVV10 relaxation of a slab (140 atoms): 1,011 s on 60 vCPUs (Intel Xeon).", "r²SCAN+rVV10 relaxation of a slab, 4 runs (60 to 80 atoms): 49 to 1,340 s each on 16 vCPUs (AMD EPYC, Intel Xeon).", "r²SCAN+rVV10 levels of a slab (140 atoms): 128 s on 60 vCPUs (AMD EPYC)."]}